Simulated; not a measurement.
{"formula": "P", "space_group": "Cmce", "property": "a calculation that gave no result", "of": {"calculation": "a search for hops corrected by DFT", "settings": {"ion": "P", "by": "vacancy", "directions": 1}}, "method": {"name": "a search for hops corrected by DFT, for the crystal as relaxed in r²SCAN+rVV10", "program": "UPET 0.3.1, and the DFT code"}, "caution": "The crystal's structure or ground state is in some doubt; see the notes after the results.", "structure": {"cell": {"a": 3.302, "b": 10.695, "c": 4.467}, "sites": [["P", "8f", 0, 0.0991, 0.0851]], "relaxed_in": "r²SCAN+rVV10", "starting_structure": "a measured one from the Crystallography Open Database"}, "ground_state": {"method": "r²SCAN+rVV10", "program": "dft", "energy_above_hull_meV_per_atom": 0, "magnetic_order": "none"}, "notes_on_the_results": {"notes": ["No barrier is given for P by vacancies, since one candidate hop was only screened, and not followed to its saddle, and the learned potential errs too much for this defect to be sure that this hop isn't the lowest. The search ran in the learned potential PET-MAD, in a supercell of 48 atoms that repeats every 9.9 Å, with the crystal's lattice held. The vacancy is neutral, since the crystal is a metal. As the potential relaxes it, without DFT, the vacancy is split, with one P between two empty sites that lie 2.21 Å apart (that P has 3 P at 2.24 to 2.33 Å). It is 0.19 eV higher when split, with one P between two empty sites that lie 2.25 Å apart (that P has 4 P at 2.33 to 2.46 Å); 1.23 eV higher when spread out, with 2 P atoms off their sites in place of 3, whose sites span 3.49 Å; and 1.38 eV higher when split, with one P between two empty sites that lie 3.30 Å apart (that P has 3 P at 2.19 to 2.35 Å). A plain vacancy isn't stable. In r²SCAN+rVV10, with the potential's correction for the cell's size, the split vacancy of 2.21 Å is the lowest, and the split vacancy of 2.25 Å is 0.15 eV higher. Energies are counted from the vacancy's lowest form, and the potential's values, with the same correction for the cell's size, are in brackets. Those, and the lengths of the hops, come from structures that the potential relaxed and DFT didn't. The vacancy's hops calculated in r²SCAN+rVV10 are one from the split vacancy of 2.21 Å to the split vacancy of 2.21 Å, of 0.76 Å in the ac plane, with its saddle at 0.07 eV (0.10); one from the split vacancy of 2.21 Å to the split vacancy of 2.21 Å, in which 2 atoms move together, by 0.88 and 0.88 Å, at 0.15 eV (0.20); one from the split vacancy of 2.21 Å to the split vacancy of 2.21 Å, in which 2 atoms move together, by 1.50 and 0.88 Å, at 0.16 eV (0.20). The potential's own energies, on structures that it relaxed and DFT didn't, give 0.20 eV. Taken as they stand, DFT's give a path along a at 0.15 eV, which includes −0.05 eV for the cell's size, from structures that the potential relaxed and DFT didn't. That figure fails a check, so it may be far off, and doesn't count as a value. In the supercell the potential has 0.24 eV for the saddle that limits its own easiest path, and on the same structures, with no atom moved, a second potential, PET-OMat, has 0.27 eV.", "The remaining notes are on the crystal's structure and ground state.", "The ground state's bands, in r²SCAN+rVV10, touch or overlap only slightly, and that functional can close a real gap."]}, "run_times": {"this_calculation": ["The learned potential PET-MAD, relaxations and nudged elastic bands for a vacancy's hops (47 atoms, at least 8 paths, minima and saddles relaxed again with 287 atoms): 6.7 min on 16 vCPUs (AMD EPYC).", "The learned potential PET-MAD, finite-difference Hessian to precondition DFT's steps, 5 runs (47 atoms): 26 to 40 s each on 4 vCPUs (AMD EPYC), summing to 2.8 min.", "r²SCAN+rVV10 single point, 10 runs (47 atoms, 72 k-points): 36 s to 1.8 min each on 16 vCPUs, summing to 12 min.", "Together these used 5.1 vCPU-hours."]}}